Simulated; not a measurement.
{"material": "amorphous SiO₂/largely crystalline HfO₂ with an oxide layer of 75% Nd and 25% Dy", "family": "dipole layers between amorphous silica and largely crystalline hafnia", "design": {"dopant": "Dy", "codopant": "Nd", "share": 75}, "added_cations_1e14_per_cm2": {"Dy": 1.81, "Nd": 5.44}, "method": "Learned potentials made this structure. NEP89 quenched the two films, and PET-MAD relaxed them, and then, with every mass set to 25 u, melted the middle of the stack at 5000 K, held it at 3200 K for 4.5 ps, cooled it to 1400 K in 9 ps and then to 100 K, and relaxed it. r²SCAN in our DFT code at 500 eV (PAW, Γ point, dipole correction) then relaxed it for up to 12 steps, towards 0.12 eV/Å. Atoms tagged 0 stayed where the potentials put them, and those tagged 2 moved as one body. The undoped stacks' and crystalline oxides' values were calculated beforehand in our DFT code, with the same PAW files. A threshold shift is the vacuum step of a blank, which is the same stack with a layer of HfO₂, less this stack's. The learned potential is poor for open 4f shells, so it melted Y in place of Dy, and only the DFT relaxation tells the two apart. There Dy is trivalent, with its 4f electrons held in the core, so their levels are left out of the gap. The learned potential is poor for open 4f shells, so it melted La in place of Nd, and only the DFT relaxation tells the two apart. There Nd is trivalent, with its 4f electrons held in the core, so their levels are left out of the gap.", "check_against_measurements": "This method missed its check: for six elements, differences between mean shifts were 0.32 V off, where 0.25 was allowed and predicting no change gives 0.44. That supports a large change's direction, and not its size. The other quantities are unchecked. Measured with Dy alone, in other stacks: about −0.25 V from a 1 nm cap, of which an unknown share reached the interface (Van Elshocht et al., Journal of Vacuum Science and Technology B 27, 209, 2009). No measured shift was compared for Nd.", "limits": "There is no silicon channel, gate metal or fixed charge, and the layer was put at the interface by hand. The potentials have no explicit long-range electrostatics. PET-MAD's energies favour large dipoles more than r²SCAN's do, so it probably exaggerates differences between layers. The slab's free faces can set its gap. The melt's height is fixed by an assumed volume for each oxide, which the added thickness mostly repeats.", "note": "This is one small glass. Its step scatters from glass to glass by 0.6 to 1.2 V, depending on the layer, so only the mean of many is a prediction. A state's shares are as our DFT code divides it among the atoms, and another division would give other shares.", "caution": "Some of these results are doubtful; see the notes after them.", "zero_of_the_shifts": "The blank only adds HfO₂ to HfO₂, which should shift nothing, yet its vacuum step lies 0.26 ± 0.05 V from that of the stack with no layer, for an unknown cause. So the zero of these shifts is unsure by about that much, and those from the blank were mostly more negative than the measured ones.", "threshold_shift_of_all_cells_V": {"mean": -0.584, "standard_error": 0.072, "cells": 128, "mean_from_the_stack_with_no_layer": -0.319}, "r2SCAN": {"vacuum_step_hafnia_less_silica_eV": -0.605, "slab_gap_eV": 4.304, "highest_filled_state_shares": {"O": 0.95, "Si": 0.0, "Hf": 0.04, "Dy": 0.0, "Nd": 0.0}, "lowest_empty_state_shares": {"O": 0.53, "Si": 0.03, "Hf": 0.33, "Dy": 0.02, "Nd": 0.1}, "threshold_shift_V": -1.186, "largest_force_left_eV_per_angstrom": 0.114, "dopants": {"Dy": {"effective_coordination_number": 5.76, "oxygen_bond_angstrom": 2.252, "share_of_its_oxygens_on_Si": 0.17, "share_of_its_oxygens_on_Hf": 0.83}, "Nd": {"effective_coordination_number": 5.26, "oxygen_bond_angstrom": 2.384, "share_of_its_oxygens_on_Si": 0.28, "share_of_its_oxygens_on_Hf": 0.68}}, "Si_O_Si_bridges": 43, "oxygens_on_one_Si": 10, "O_O_bonds": 0}, "structure_from_the_learned_potentials": {"cell_angstrom": [10.5, 10.5, 29.0], "elements": "O O Si O Si O Si O O O O Si O Si O O Si O O O O O O Si O O O O Si O O O Si Si Si O O Si O O Si O Si O O Si Si O O Si O Si Si O Si Si O O O O O O O O O O O Si O O Si Si Hf O O Hf O Hf Hf O O O O O O Hf O Hf O O O O O Hf Hf O Hf Hf O O Hf Hf O O Hf Hf Hf O O Hf O Hf O O O O O O Hf Hf O O O Hf O Hf O O O O O O O O O O O O Hf O O O Hf Hf O O O Dy Nd O O Nd O O Nd O O O O O Dy Nd Nd Nd", "tags": "11100011000100101010111111001111011110100100110001010000101110011011010122222211221222221121222212211121121121211122221212121121112111112112112111111111111111111111", "positions_angstrom": [[7.016, 2.872, 10.364], [3.258, 5.843, 9.642], [7.677, 6.618, 10.973], [10.055, 2.446, 8.812], [4.059, 4.326, 5.862], [10.076, 6.903, 7.653], [2.44, 6.806, 10.609], [7.31, 3.949, 12.824], [9.13, 8.247, 5.775], [6.52, 6.773, 7.616], [8.006, 0.011, 5.707], [4.512, 8.928, 10.456], [5.602, 4.932, 5.796], [1.937, 6.441, 5.554], [1.247, 7.455, 9.638], [5.473, 0.71, 6.444], [6.975, 4.503, 14.336], [7.048, 4.171, 7.848], [6.565, 7.226, 12.025], [9.766, 10.467, 7.56], [8.953, 0.393, 10.047], [5.423, 8.005, 9.53], [3.802, 9.974, 9.476], [3.146, 0.92, 9.318], [4.896, 3.909, 9.295], [7.949, 9.392, 12.099], [3.003, 5.303, 5.016], [2.064, 6.485, 7.179], [8.817, 0.212, 11.641], [5.656, 5.411, 14.421], [2.026, 3.58, 9.343], [6.819, 3.185, 15.297], [3.913, 1.186, 6.288], [6.499, 8.756, 12.545], [6.491, 4.092, 9.397], [2.828, 2.331, 12.709], [1.808, 6.29, 11.983], [9.46, 9.825, 6.07], [6.971, 5.397, 10.202], [7.665, 1.368, 7.901], [1.809, 9.397, 5.811], [7.971, 7.719, 9.746], [6.841, 5.403, 6.793], [6.835, 9.361, 7.82], [5.088, 9.481, 16.817], [0.89, 2.489, 9.822], [6.793, 7.977, 8.675], [0.389, 10.054, 5.286], [3.007, 0.001, 5.578], [4.136, 2.654, 11.787], [3.948, 2.685, 5.569], [3.403, 4.416, 8.927], [1.074, 7.456, 8.014], [0.328, 6.162, 5.249], [9.141, 1.09, 8.576], [9.542, 6.713, 6.127], [0.978, 4.121, 13.615], [3.537, 4.511, 7.342], [3.938, 1.841, 10.392], [8.082, 1.489, 12.336], [9.043, 6.402, 11.755], [3.166, 1.264, 7.734], [1.465, 8.93, 7.374], [0.53, 2.68, 11.424], [3.348, 8.046, 11.127], [2.218, 7.992, 5.049], [4.271, 4.233, 11.869], [6.977, 2.627, 11.972], [8.254, 5.712, 6.013], [1.574, 1.014, 9.717], [6.946, 0.243, 6.95], [1.244, 2.642, 12.918], [9.78, 8.819, 23.547], [2.776, 2.322, 21.978], [8.025, 4.726, 23.974], [8.028, 0.912, 22.459], [9.774, 2.324, 21.975], [4.527, 0.912, 22.462], [4.379, 10.171, 18.567], [7.761, 6.374, 20.357], [2.776, 7.57, 21.962], [1.028, 9.964, 23.979], [8.198, 1.342, 20.395], [8.031, 9.968, 23.98], [9.778, 5.043, 22.159], [6.278, 8.821, 23.551], [6.276, 10.297, 22.17], [1.029, 6.158, 22.442], [4.476, 1.057, 20.284], [4.589, 8.777, 20.076], [4.524, 9.968, 23.984], [0.896, 3.71, 19.881], [9.783, 7.57, 21.959], [2.778, 3.575, 23.56], [6.277, 3.579, 23.555], [8.025, 2.282, 23.931], [1.219, 5.145, 18.396], [9.776, 3.576, 23.557], [9.779, 10.297, 22.163], [8.61, 8.859, 19.878], [2.996, 7.546, 19.815], [10.136, 4.736, 15.036], [4.529, 2.28, 23.935], [2.684, 6.524, 18.138], [6.644, 8.456, 19.988], [1.028, 0.911, 22.457], [2.292, 1.373, 15.878], [1.11, 6.497, 20.26], [1.028, 7.522, 23.918], [9.649, 7.067, 19.732], [1.028, 4.72, 23.975], [4.511, 3.362, 17.284], [4.855, 3.492, 19.394], [4.511, 6.149, 20.326], [6.278, 5.044, 22.154], [8.03, 7.528, 23.913], [6.273, 2.323, 21.975], [2.779, 5.04, 22.161], [6.094, 5.308, 19.347], [8.028, 6.161, 22.44], [10.481, 8.016, 18.206], [4.529, 4.724, 23.976], [6.329, 7.242, 18.46], [2.777, 8.819, 23.55], [9.346, 2.152, 18.241], [8.057, 2.26, 16.659], [1.023, 2.277, 23.932], [9.665, 5.191, 18.859], [8.083, 0.547, 15.77], [2.591, 9.142, 18.577], [6.28, 7.573, 21.961], [1.022, 0.954, 20.294], [6.403, 10.324, 19.13], [0.756, 0.154, 16.52], [2.572, 3.752, 17.86], [0.694, 5.611, 16.404], [4.531, 7.527, 23.913], [7.444, 3.747, 19.674], [6.331, 1.894, 19.765], [2.778, 10.295, 22.166], [3.685, 2.909, 15.473], [3.274, 0.019, 15.049], [4.528, 6.159, 22.44], [9.419, 3.195, 19.94], [3.44, 6.962, 15.258], [10.192, 10.372, 12.391], [6.175, 2.041, 17.609], [2.65, 2.4, 19.757], [5.521, 0.44, 15.099], [9.651, 3.052, 15.715], [5.52, 2.009, 12.46], [1.695, 8.107, 16.45], [5.566, 5.04, 17.382], [8.276, 5.399, 14.795], [5.548, 7.202, 16.107], [6.226, 8.918, 14.115], [3.395, 1.316, 17.71], [5.366, 9.572, 11.677], [0.133, 8.427, 14.518], [0.926, 1.624, 14.15], [9.984, 0.013, 14.711], [3.376, 5.189, 13.78], [10.124, 10.378, 18.909], [0.047, 7.93, 12.315]]}, "structure_after_r2SCAN": {"cell_angstrom": [10.5, 10.5, 29.0], "elements": "O O Si O Si O Si O O O O Si O Si O O Si O O O O O O Si O O O O Si O O O Si Si Si O O Si O O Si O Si O O Si Si O O Si O Si Si O Si Si O O O O O O O O O O O Si O O Si Si Hf O O Hf O Hf Hf O O O O O O Hf O Hf O O O O O Hf Hf O Hf Hf O O Hf Hf O O Hf Hf Hf O O Hf O Hf O O O O O O Hf Hf O O O Hf O Hf O O O O O O O O O O O O Hf O O O Hf Hf O O O Dy Nd O O Nd O O Nd O O O O O Dy Nd Nd Nd", "tags": "11100011000100101010111111001111011110100100110001010000101110011011010122222211221222221121222212211121121121211122221212121121112111112112112111111111111111111111", "positions_angstrom": [[6.964, 2.808, 10.314], [3.209, 5.834, 9.627], [7.692, 6.572, 10.961], [10.055, 2.446, 8.812], [4.059, 4.326, 5.862], [10.076, 6.903, 7.653], [2.431, 6.802, 10.61], [7.227, 3.945, 12.707], [9.13, 8.247, 5.775], [6.52, 6.773, 7.616], [8.006, 0.011, 5.707], [4.499, 8.902, 10.422], [5.602, 4.932, 5.796], [1.937, 6.441, 5.554], [1.25, 7.491, 9.634], [5.473, 0.71, 6.444], [6.737, 4.597, 14.146], [7.048, 4.171, 7.848], [6.57, 7.212, 11.972], [9.766, 10.467, 7.56], [8.863, 0.353, 9.987], [5.409, 7.986, 9.494], [3.717, 9.903, 9.449], [3.125, 0.878, 9.303], [4.889, 3.922, 9.295], [7.977, 9.363, 12.082], [3.003, 5.303, 5.016], [2.064, 6.485, 7.179], [8.772, 0.212, 11.572], [5.395, 5.46, 14.103], [2.03, 3.55, 9.315], [6.526, 3.304, 15.128], [3.913, 1.186, 6.288], [6.503, 8.741, 12.472], [6.481, 4.066, 9.385], [2.633, 2.127, 12.516], [1.711, 6.344, 11.954], [9.46, 9.825, 6.07], [6.987, 5.358, 10.19], [7.665, 1.368, 7.901], [1.809, 9.397, 5.811], [7.978, 7.692, 9.738], [6.841, 5.403, 6.793], [6.835, 9.361, 7.82], [4.858, 9.437, 16.496], [0.883, 2.477, 9.78], [6.793, 7.977, 8.675], [0.389, 10.054, 5.286], [3.007, 0.001, 5.578], [4.001, 2.584, 11.753], [3.948, 2.685, 5.569], [3.397, 4.403, 8.932], [1.074, 7.456, 8.014], [0.328, 6.162, 5.249], [9.141, 1.09, 8.576], [9.542, 6.713, 6.127], [0.872, 4.114, 13.401], [3.537, 4.511, 7.342], [3.97, 1.786, 10.327], [8.0, 1.45, 12.291], [9.052, 6.342, 11.755], [3.166, 1.264, 7.734], [1.465, 8.93, 7.374], [0.366, 2.678, 11.309], [3.384, 7.996, 11.136], [2.218, 7.992, 5.049], [4.012, 4.158, 11.813], [6.884, 2.585, 11.922], [8.254, 5.712, 6.013], [1.557, 0.996, 9.701], [6.946, 0.243, 6.95], [1.101, 2.62, 12.772], [9.631, 8.825, 23.071], [2.628, 2.328, 21.503], [7.876, 4.732, 23.498], [7.88, 0.918, 21.983], [9.626, 2.33, 21.5], [4.378, 0.918, 21.986], [4.158, 10.176, 18.209], [7.612, 6.338, 19.886], [2.628, 7.576, 21.486], [0.879, 9.97, 23.503], [8.061, 1.34, 19.908], [7.882, 9.974, 23.504], [9.63, 5.049, 21.684], [6.13, 8.827, 23.075], [6.128, 10.303, 21.694], [0.881, 6.164, 21.966], [4.31, 1.068, 19.844], [4.433, 8.752, 19.644], [4.376, 9.974, 23.509], [0.749, 3.738, 19.418], [9.634, 7.576, 21.484], [2.63, 3.581, 23.084], [6.129, 3.585, 23.079], [7.877, 2.288, 23.455], [1.078, 5.166, 17.907], [9.628, 3.582, 23.082], [9.631, 10.303, 21.688], [8.463, 8.856, 19.401], [2.833, 7.537, 19.373], [9.879, 4.95, 14.581], [4.381, 2.286, 23.46], [2.528, 6.551, 17.685], [6.498, 8.472, 19.528], [0.88, 0.917, 21.982], [2.148, 1.381, 15.535], [0.951, 6.5, 19.79], [0.879, 7.528, 23.442], [9.49, 7.058, 19.249], [0.88, 4.726, 23.5], [4.417, 3.375, 16.845], [4.741, 3.482, 18.937], [4.369, 6.14, 19.854], [6.129, 5.05, 21.678], [7.882, 7.534, 23.437], [6.125, 2.329, 21.499], [2.631, 5.046, 21.686], [5.961, 5.314, 18.888], [7.88, 6.167, 21.964], [10.319, 8.007, 17.744], [4.381, 4.73, 23.5], [6.205, 7.252, 18.005], [2.629, 8.825, 23.074], [9.344, 2.093, 17.785], [7.92, 2.367, 16.355], [0.875, 2.283, 23.456], [9.52, 5.184, 18.372], [7.951, 0.661, 15.459], [2.364, 9.168, 18.224], [6.131, 7.579, 21.485], [0.883, 0.973, 19.834], [6.224, 10.324, 18.711], [0.635, 0.089, 16.218], [2.455, 3.802, 17.428], [0.557, 5.683, 15.924], [4.383, 7.533, 23.437], [7.329, 3.686, 18.977], [6.179, 1.867, 19.307], [2.629, 10.301, 21.69], [3.464, 2.983, 15.085], [3.162, 0.082, 14.686], [4.38, 6.165, 21.965], [9.312, 3.182, 19.458], [3.275, 7.064, 14.948], [10.196, 10.385, 12.214], [5.96, 1.922, 17.147], [2.502, 2.446, 19.296], [5.427, 0.44, 14.941], [9.35, 3.31, 15.325], [5.422, 1.997, 12.435], [1.571, 8.146, 16.097], [5.356, 5.102, 16.959], [7.959, 5.576, 14.62], [5.376, 7.24, 15.746], [6.2, 8.916, 14.029], [3.222, 1.342, 17.322], [5.403, 9.581, 11.586], [0.003, 8.379, 14.249], [0.667, 1.642, 13.989], [9.811, -0.049, 14.495], [3.12, 5.171, 13.717], [10.013, 10.36, 18.478], [0.006, 8.003, 12.076]]}, "notes_on_the_results": {"known_limit": "Where our DFT code holds a lanthanide's 4f shell in the core, it uses pslibrary's PAW files with an added f projector. That projector was set by agreement with VASP, so a repeat in VASP isn't wholly independent. "}, "run_times": ["melt and quench of 2 cells with the learned potential PET-MAD, 64 runs (164 atoms): 2,217 to 6,336 s each on 4 vCPUs (AMD EPYC, Intel Xeon).", "r²SCAN relaxation in our DFT code, 128 runs (164 atoms): 153 to 1,060 s each on 16 vCPUs (AMD EPYC, Intel Xeon).", "HSE06 single point in our DFT code, 4 runs (164 atoms): 430 to 1,171 s each on 16 vCPUs (AMD EPYC, Intel Xeon)."]}